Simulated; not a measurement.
{"formula": "C11H18N8O3", "space_group": "Pmn2_1", "property": "spin–orbit splittings at the band edges", "method": {"name": "r²SCAN with spin–orbit coupling", "program": "dft", "known_error": "In our tests on 11 semiconductors with no atom heavier than tellurium, r²SCAN's split-off energies were typically 5% under the measured ones (in Carrier and Wei, arXiv:cond-mat/0403409), while its gaps are usually too narrow, and its spin splittings have had only one test against measurement (Sakano et al., arXiv:1205.3005)."}, "notes": ["The bands, and so the gap, were made self-consistent with spin–orbit coupling, with no atom moved.", "Coordinates of k are in the reciprocal axes of the conventional cell.", "The remaining notes are on the crystal's structure and ground state.", "In a crystal of molecules, the gap in r²SCAN+rVV10 was typically 35 to 45% narrower than by G₀W₀ in our tests."], "values": {"r²SCAN_gap_without_the_coupling_eV": 3.86, "r²SCAN_gap_with_the_coupling_eV": 3.86, "valence_top_at": "Γ", "conduction_bottom_at": "zone-boundary point k = (0, 0.5, 0)", "valence_spin_splitting_meV": 0, "valence_spin_splitting_coefficient_α_eV_Å": "under 0.05", "conduction_spin_splitting_meV": 0, "conduction_spin_splitting_coefficient_α_eV_Å": "under 0.05"}, "structure": {"cell": {"a": 9.45, "b": 8.804, "c": 8.684}, "sites": [["C", "2a", 0, 0.0544, 0], ["C", "2a", 0, 0.0529, 0.1773], ["C", "2a", 0, 0.2087, 0.2529], ["C", "2a", 0, 0.2701, 0.7494], ["C", "2a", 0, 0.6542, 0.2763], ["C", "2a", 0, 0.8599, 0.771], ["C", "2a", 0, 0.8859, 0.9438], ["C", "4b", 0.1193, 0.5533, 0.0726], ["C", "4b", 0.134, 0.1259, 0.9388], ["H", "2a", 0, 0.1968, 0.3779], ["H", "2a", 0, 0.7376, 0.749], ["H", "4b", 0.0913, 0.7707, 0.451], ["H", "4b", 0.0938, 0.9073, 0.7156], ["H", "4b", 0.0931, -0.0113, 0.2136], ["H", "4b", 0.0939, 0.2741, 0.221], ["H", "4b", 0.0936, 0.8345, 0.9961], ["H", "4b", 0.1654, 0.443, 0.5535], ["H", "4b", 0.2162, 0.2675, 0.7697], ["H", "4b", 0.245, 0.4821, 0.8955], ["O", "2a", 0, 0.3595, 0.6411], ["O", "4b", 0.2497, 0.0982, 0.9949], ["N", "2a", 0, 0.515, 0.999], ["N", "2a", 0, 0.7215, 0.4144], ["N", "4b", 0.1236, 0.2178, 0.8119], ["N", "4b", 0.1261, 0.622, 0.2119], ["N", "4b", 0.2426, 0.5221, 1.0044]], "relaxed_in": "r²SCAN+rVV10", "starting_structure": "a measured one from the Crystallography Open Database"}, "ground_state": {"method": "r²SCAN+rVV10", "program": "dft", "energy_above_hull_meV_per_atom": 86, "magnetic_order": "none"}, "notes_on_the_results": {"notes": ["Without the coupling, neither edge is a threefold level that lies clear of the other bands, so no split-off energy is given.", "Spins at the valence edge: the band's two branches lie within 1 meV of each other. Near Γ they have no splitting that is linear in k, or one with a coefficient under 0.05 eV Å.", "Spins at the conduction edge: the band's two branches lie within 1 meV of each other. Near the zone-boundary point k = (0, 0.5, 0) they have no splitting that is linear in k, or one with a coefficient under 0.05 eV Å."]}, "run_times": {"this_property": ["r²SCAN single point, 2 runs (80 atoms): 24 s (3×3×3 k-mesh) and 36 s (54 k-points) on 16 vCPUs (Intel Xeon).", "r²SCAN single point with band energies, 2 runs (80 atoms, 3×3×3 k-mesh): 24 s (bands at 8 k-points) and 68 s (bands at 43 k-points) on 16 vCPUs (Intel Xeon).", "r²SCAN+SOC single point with band energies (80 atoms, 3×3×3 k-mesh, with a search for the band edges over many further k-points): 6.7 min on 16 vCPUs (Intel Xeon).", "Together these used 2.5 vCPU-hours."]}}